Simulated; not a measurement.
{"formula": "CaRhIrAs2", "space_group": "I-4m2", "property": "orbital make-up of the electronic states", "method": {"name": "r²SCAN, with Löwdin's projections of the states", "program": "our DFT code", "known_error": "In our tests on 61 crystals, our DFT code and VASP agreed within 0.05 eV on a centre and 1 point on a share nine times in ten, but another choice of orbitals often changes a share by 10 to 60% of itself, and typically moves a centre by 0.1 eV, or by 0.3 for an early metal's d and 0.7 for a metal's p."}, "notes": ["Our DFT code projects the states on free atoms' orbitals, made orthogonal by Löwdin's method, and our own script averages over energy, so counts and shares are approximate.", "A shell's centre is the mean energy of the middle 80% of its filled states, over all its element's atoms, and its marks are the means around their 10% and 90% points. Its count includes its share of the bonds, so a formally empty shell has one too.", "Energies are from the Fermi level, and states are counted down to −12 eV, or −17 for As 4s and As 4p. A shell may have gaps between its marks, so its centre is a mean and needn't be a level. Weight in a distant band can pull a mark far out, and the centre too.", "Densities of states are of both spins, and are converged to about 5%, except beside narrow peaks and in dips. Those at the Fermi level are averaged over about 0.1 eV, so beside a steep edge they take in its tail.", "The rest of the states lies in shells that aren't named, such as most elements' outer s, or in no orbital, as between the atoms. Most metals' empty p shells aren't projected on, so their neighbours' counts and shares take in part of that weight.", "The empty d shell of Ca is projected on for the shares, and not for the counts.", "The d shell of Ca is wide enough to take in part of the neighbours' states, so its weight at the Fermi level can be too high.", "These states are calculated without spin–orbit coupling, which would split Ir 5d."], "values": {"filled_shells": {"Rh 4d": {"electrons_per_atom": 8.2, "centre_eV": -3.44, "lower_mark_eV": -5.8, "upper_mark_eV": -1.6}, "Ir 5d": {"electrons_per_atom": 7.9, "centre_eV": -3.7, "lower_mark_eV": -6.1, "upper_mark_eV": -1.6}, "As 4s": {"electrons_per_atom": 1.7, "centre_eV": -12.27, "lower_mark_eV": -13.4, "upper_mark_eV": -5.3}, "As 4p": {"electrons_per_atom": 3.7, "centre_eV": -4.88, "lower_mark_eV": -6.9, "upper_mark_eV": -1.4}}, "states_at_the_fermi_level_per_eV_per_atom": 0.38, "mean_states_per_eV_per_atom_in_ranges_from_the_fermi_level": {"−1.5 to 0 eV": 0.35, "−0.3 to 0 eV": 0.35, "0 to 0.3 eV": 0.63, "0 to 1.5 eV": 0.62}, "shares_at_the_fermi_level_percent": {"As 4p": 30, "Ir 5d": 19, "Rh 4d": 19, "Ca 3d": 17, "As 4s": 4, "the rest": 11}, "states_at_the_fermi_level_per_eV_per_atom_of_its_element": {"Ca 3d": 0.32, "Rh 4d": 0.36, "Ir 5d": 0.36, "As 4s": 0.035, "As 4p": 0.28}}, "structure": {"cell": {"a": 4.021, "c": 11.62}, "sites": [["Ca", "2a", 0, 0, 0], ["Rh", "2c", 0, 0.5, 0.25], ["Ir", "2d", 0, 0.5, 0.75], ["As", "4e", 0, 0, 0.3707]], "relaxed_in": "r²SCAN", "starting_structure": "a calculated one from the Alexandria database"}, "ground_state": {"method": "r²SCAN", "program": "our DFT code", "energy_above_hull_meV_per_atom": 73, "magnetic_order": "none"}, "notes_on_the_results": {"notes": ["Within 1.5 eV of the Fermi level the density of states, per eV and atom and averaged over about 0.1 eV, is highest (1.22) at +0.35 eV. It stays above half of that from +0.18 to +0.68 eV. Within 1.5 eV of the Fermi level it is lowest (0.30) at −0.90 eV."]}, "run_times": {"this_property": ["Our DFT code, r²SCAN single point with density of states, 2 runs (5 atoms, 9×9×9 k-mesh, 17×17×17 k-mesh for the density of states): 56 to 69 s each on 4 vCPUs (AMD EPYC).", "Of these, the runs added for the analysis of the shells (methods run: r²SCAN) used 4.6 vCPU-minutes.", "Of these, the runs added for the analysis of the Fermi level (methods run: r²SCAN) used 3.7 vCPU-minutes.", "A calculation may also rest on runs that weren't added for it."]}}